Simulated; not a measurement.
{"formula": "LiGeSe2", "space_group": "P-1", "property": "band gap", "method": {"name": "HSE06, without phonons or spin–orbit coupling, but for the values that name the coupling", "program": "dft", "known_error": "In our tests on 150 semiconductors to which it gave 1 to 4 eV, HSE06 missed the measured gap by 0.3 eV on average, and was up to about 1 eV too narrow in ionic ones."}, "notes": ["Coordinates of k are in the reciprocal axes of the conventional cell."], "structure": {"cell": {"a": 6.873, "b": 8.739, "c": 10.722, "alpha": 74.21, "beta": 76.09, "gamma": 68.93}, "sites": [["Li", "1a", 0, 0, 0], ["Li", "1f", 0.5, 0, 0.5], ["Li", "2i", 0.0093, 0.3525, 0.6913], ["Li", "2i", 0.4697, 0.3136, 0.176], ["Ge", "2i", 0.0405, 0.0275, 0.2948], ["Ge", "2i", 0.0521, 0.742, 0.5962], ["Ge", "2i", 0.0674, 0.616, 0.947], ["Se", "2i", 0.231, 0.3289, 0.4197], ["Se", "2i", 0.2391, 0.1417, 0.0957], ["Se", "2i", 0.2438, 0.0181, 0.7482], ["Se", "2i", 0.2605, 0.6643, 0.0712], ["Se", "2i", 0.2735, 0.5305, 0.7441], ["Se", "2i", 0.2945, 0.7849, 0.3965]], "relaxed_in": "r²SCAN", "starting_structure": "a measured one from the Crystallography Open Database"}, "values": {"band_gap_eV": 2.06, "gap_type": "indirect", "valence_top_at": "Γ", "conduction_bottom_at": "zone-boundary point k = (0, 0.5, 0.5)", "least_direct_gap_eV": 2.12, "least_direct_gap_at": "zone-boundary point k = (0, 0.5, 0.5)", "band_gap_with_spin_orbit_eV": 2.05}, "measured": ["Measured: band gap 2.08 eV (UV-visible-NIR diffuse reflectance)."], "ground_state": {"method": "r²SCAN", "program": "dft", "energy_above_hull_meV_per_atom": 0, "band_gap_eV": 1.55, "magnetic_order": "none"}, "notes_on_the_results": {"notes": ["The gap with spin–orbit coupling is HSE06's, less the 0.01 eV that the coupling takes from the gap in r²SCAN on this structure."]}, "run_times": {"this_property": ["HSE06 single point with band energies (24 atoms, 18 k-points, bands at 8 k-points): 36 s on 32 vCPUs (AMD EPYC).", "r²SCAN+SOC single point with band energies (24 atoms, 18 k-points, with a search for the band edges over many further k-points): 37 s on 16 vCPUs (AMD EPYC).", "Together these used 29 vCPU-minutes.", "Of these, the runs added for a study of the band edges with spin–orbit coupling (methods run: r²SCAN+SOC) used 9.9 vCPU-minutes.", "A calculation may also rest on runs that weren't added for it."]}}